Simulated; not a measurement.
{"series": "the dangling bonds of one stack, in a stack of SiO₂ on stretched Si(001)", "what_changes": "its site", "about": "These values are gathered from the members' own records, and the series may have further members that aren't given here. A pair of members is compared in the methods that have both. The methods disagree on it if two put it in opposite orders, each by more than any stated margin, and it's otherwise too close to tell if one is within that margin. Signs are counted likewise. A percentage is null where the mean size is within the margin. Agreement between methods doesn't show that they're right.", "quantities": [{"quantity": "the level 0/−1, in eV over the valence edge of Si", "methods_and_checks": ["Plane-wave PAW DFT, with waves that fade out about a cutoff of 510 eV and end at 561, the one k-point (¼, ¼, ¼) and 0.01 eV of Gaussian smearing. The meta-GGA r²SCAN and the screened hybrid HSE06 each relaxed all the atoms, at a fixed lattice. Each cell is a periodic stack of 200 to 350 atoms or so, and a charge's images are corrected for in a model of layered dielectrics. Each charge has the lowest form that a search found near that site with the charge kept at the defect. Where a level lies outside the stack's gap, one of its charges is only metastable, and may lie several eV over a form that gives its carrier to the bands. A layer's band edges are calculated apart, in the same functional on a k-mesh, and lined up by the potential at its inner atoms. They are the bulk material's, and lack a thin layer's confinement, though a monolayer's are those of the lone sheet. A crystal's have r²SCAN's shift from spin–orbit coupling, which nothing else has, and a glass's lie in the tails of its bands. Against 10 measured levels of dangling bonds at Si and SiC under SiO₂, HSE06 was 0.58 eV off on average (28% of the gap). That failed our check, as it did no better between like cases than predicting no change. On Si its +1/0 levels were on average 0.31 eV too low (28%), and its 0/−1 levels 0.13 eV too high (12%). Against 46 measured levels of main-group defects in bulk crystals, placed in the middle of such stacks' channels, HSE06 gave a value for 43, and was 0.13 eV off on average (7% of the gap). That missed our marks, but beat predicting no change between like cases. Against 24 measured levels of transition metals placed likewise, HSE06 was 0.18 eV off on average (13% of the gap). That passed our check. Against 9 measured levels in insulators, which are less surely assigned, HSE06 gave a value for 7, and was 0.54 eV off on average (8% of the insulator's calculated gap), mostly too low. That missed our marks, but beat predicting no change between like cases. Against 36 measured valence offsets at insulators, HSE06 was 0.73 eV off on average (36% of their size), mostly too low. That missed our marks, but beat predicting no change between like cases. HSE06's isotropic hyperfine couplings were a median of 22% from 9 measured ones. That missed our marks, but beat predicting no change between like cases. On SiO₂ on stretched Si(001): The disorder of so small a cell leaves a built-in field of about 0.5 V/nm in the film, in HSE06, which shifts its levels with depth."], "members": [{"member": "a dangling bond on O, backed by one Si, 5.4 Å into the amorphous SiO₂ from interface 1, stretched Si(001) under SiO₂ (at H115)", "note": "In charge −1 the atoms ended in different forms in HSE06 and r²SCAN, so part of their difference is one of structure.", "HSE06": -0.18, "HISS": 0.09, "TASK": -0.68}, {"member": "a dangling bond on Si, backed by three O, 3.6 Å into the amorphous SiO₂ from interface 2, stretched Si(001) under SiO₂ (at H113)", "note": "In r²SCAN the search found a lower electronic state for charge −1, whose energy is given without a relaxation of its own.", "TASK": 1.63}, {"member": "a dangling bond on Si, backed by three Si (a centre of the Pb family), 0.9 Å into the Si from interface 1, stretched Si(001) under SiO₂ (at H106)", "HSE06": 0.8, "HISS": 1.14, "TASK": 0.5, "r²SCAN": 0.54}, {"member": "a dangling bond on Si, backed by three Si (a model of the Pb1 centre), 1.1 Å into the Si from interface 1, stretched Si(001) under SiO₂ (at H109)", "HSE06": 1.02, "HISS": 1.35, "TASK": 0.82, "r²SCAN": 0.77}, {"member": "a dangling bond on Si, backed by three Si, 0.9 Å into the Si from interface 2, stretched Si(001) under SiO₂ (at H110)", "HSE06": 0.88, "HISS": 1.2, "TASK": 0.7, "r²SCAN": 0.61}, {"member": "a dangling bond on Si, backed by two Si and one O, 0.8 Å into the Si from interface 2, stretched Si(001) under SiO₂ (at H111)", "HSE06": 1.23, "HISS": 1.64, "TASK": 1.2, "r²SCAN": 1.04}]}, {"quantity": "the formation energy of charge 0, in eV, from the site with its H, with atoms exchanged with their elements", "methods_and_checks": ["Plane-wave PAW DFT, with waves that fade out about a cutoff of 510 eV and end at 561, the one k-point (¼, ¼, ¼) and 0.01 eV of Gaussian smearing. The meta-GGA r²SCAN and the screened hybrid HSE06 each relaxed all the atoms, at a fixed lattice. Each cell is a periodic stack of 200 to 350 atoms or so, and a charge's images are corrected for in a model of layered dielectrics. Each charge has the lowest form that a search found near that site with the charge kept at the defect. Where a level lies outside the stack's gap, one of its charges is only metastable, and may lie several eV over a form that gives its carrier to the bands. A layer's band edges are calculated apart, in the same functional on a k-mesh, and lined up by the potential at its inner atoms. They are the bulk material's, and lack a thin layer's confinement, though a monolayer's are those of the lone sheet. A crystal's have r²SCAN's shift from spin–orbit coupling, which nothing else has, and a glass's lie in the tails of its bands. Against 10 measured levels of dangling bonds at Si and SiC under SiO₂, HSE06 was 0.58 eV off on average (28% of the gap). That failed our check, as it did no better between like cases than predicting no change. On Si its +1/0 levels were on average 0.31 eV too low (28%), and its 0/−1 levels 0.13 eV too high (12%). Against 46 measured levels of main-group defects in bulk crystals, placed in the middle of such stacks' channels, HSE06 gave a value for 43, and was 0.13 eV off on average (7% of the gap). That missed our marks, but beat predicting no change between like cases. Against 24 measured levels of transition metals placed likewise, HSE06 was 0.18 eV off on average (13% of the gap). That passed our check. Against 9 measured levels in insulators, which are less surely assigned, HSE06 gave a value for 7, and was 0.54 eV off on average (8% of the insulator's calculated gap), mostly too low. That missed our marks, but beat predicting no change between like cases. Against 36 measured valence offsets at insulators, HSE06 was 0.73 eV off on average (36% of their size), mostly too low. That missed our marks, but beat predicting no change between like cases. HSE06's isotropic hyperfine couplings were a median of 22% from 9 measured ones. That missed our marks, but beat predicting no change between like cases. On SiO₂ on stretched Si(001): The disorder of so small a cell leaves a built-in field of about 0.5 V/nm in the film, in HSE06, which shifts its levels with depth."], "members": [{"member": "a dangling bond on O, backed by one Si, 5.4 Å into the amorphous SiO₂ from interface 1, stretched Si(001) under SiO₂ (at H115)", "note": "In charge −1 the atoms ended in different forms in HSE06 and r²SCAN, so part of their difference is one of structure.", "HSE06": 3.12}, {"member": "a dangling bond on Si, backed by three O, 3.6 Å into the amorphous SiO₂ from interface 2, stretched Si(001) under SiO₂ (at H113)", "note": "In r²SCAN the search found a lower electronic state for charge −1, whose energy is given without a relaxation of its own.", "HSE06": 1.96, "HISS": 2.03, "r²SCAN": 1.89}, {"member": "a dangling bond on Si, backed by three Si (a centre of the Pb family), 0.9 Å into the Si from interface 1, stretched Si(001) under SiO₂ (at H106)", "HSE06": 1.19, "HISS": 1.25, "r²SCAN": 1.12}, {"member": "a dangling bond on Si, backed by three Si (a model of the Pb1 centre), 1.1 Å into the Si from interface 1, stretched Si(001) under SiO₂ (at H109)", "HSE06": 1.08, "HISS": 1.15, "r²SCAN": 1.02}, {"member": "a dangling bond on Si, backed by three Si, 0.9 Å into the Si from interface 2, stretched Si(001) under SiO₂ (at H110)", "HSE06": 1.1, "HISS": 1.17, "r²SCAN": 1.05}, {"member": "a dangling bond on Si, backed by two Si and one O, 0.8 Å into the Si from interface 2, stretched Si(001) under SiO₂ (at H111)", "HSE06": 1.1, "HISS": 1.17, "r²SCAN": 1.06}]}, {"quantity": "the formation energy of charge −1, in eV, from the site with its H, with atoms exchanged with their elements and the Fermi level at the valence edge of Si", "methods_and_checks": ["Plane-wave PAW DFT, with waves that fade out about a cutoff of 510 eV and end at 561, the one k-point (¼, ¼, ¼) and 0.01 eV of Gaussian smearing. The meta-GGA r²SCAN and the screened hybrid HSE06 each relaxed all the atoms, at a fixed lattice. Each cell is a periodic stack of 200 to 350 atoms or so, and a charge's images are corrected for in a model of layered dielectrics. Each charge has the lowest form that a search found near that site with the charge kept at the defect. Where a level lies outside the stack's gap, one of its charges is only metastable, and may lie several eV over a form that gives its carrier to the bands. A layer's band edges are calculated apart, in the same functional on a k-mesh, and lined up by the potential at its inner atoms. They are the bulk material's, and lack a thin layer's confinement, though a monolayer's are those of the lone sheet. A crystal's have r²SCAN's shift from spin–orbit coupling, which nothing else has, and a glass's lie in the tails of its bands. Against 10 measured levels of dangling bonds at Si and SiC under SiO₂, HSE06 was 0.58 eV off on average (28% of the gap). That failed our check, as it did no better between like cases than predicting no change. On Si its +1/0 levels were on average 0.31 eV too low (28%), and its 0/−1 levels 0.13 eV too high (12%). Against 46 measured levels of main-group defects in bulk crystals, placed in the middle of such stacks' channels, HSE06 gave a value for 43, and was 0.13 eV off on average (7% of the gap). That missed our marks, but beat predicting no change between like cases. Against 24 measured levels of transition metals placed likewise, HSE06 was 0.18 eV off on average (13% of the gap). That passed our check. Against 9 measured levels in insulators, which are less surely assigned, HSE06 gave a value for 7, and was 0.54 eV off on average (8% of the insulator's calculated gap), mostly too low. That missed our marks, but beat predicting no change between like cases. Against 36 measured valence offsets at insulators, HSE06 was 0.73 eV off on average (36% of their size), mostly too low. That missed our marks, but beat predicting no change between like cases. HSE06's isotropic hyperfine couplings were a median of 22% from 9 measured ones. That missed our marks, but beat predicting no change between like cases. On SiO₂ on stretched Si(001): The disorder of so small a cell leaves a built-in field of about 0.5 V/nm in the film, in HSE06, which shifts its levels with depth."], "members": [{"member": "a dangling bond on O, backed by one Si, 5.4 Å into the amorphous SiO₂ from interface 1, stretched Si(001) under SiO₂ (at H115)", "note": "In charge −1 the atoms ended in different forms in HSE06 and r²SCAN, so part of their difference is one of structure.", "HSE06": 2.94, "HISS": 3.24, "r²SCAN": 2.52}, {"member": "a dangling bond on Si, backed by three O, 3.6 Å into the amorphous SiO₂ from interface 2, stretched Si(001) under SiO₂ (at H113)", "note": "In r²SCAN the search found a lower electronic state for charge −1, whose energy is given without a relaxation of its own.", "HSE06": 3.7, "HISS": 4.19}, {"member": "a dangling bond on Si, backed by three Si (a centre of the Pb family), 0.9 Å into the Si from interface 1, stretched Si(001) under SiO₂ (at H106)", "HSE06": 1.98, "HISS": 2.38, "r²SCAN": 1.66}, {"member": "a dangling bond on Si, backed by three Si (a model of the Pb1 centre), 1.1 Å into the Si from interface 1, stretched Si(001) under SiO₂ (at H109)", "HSE06": 2.1, "HISS": 2.5, "r²SCAN": 1.8}, {"member": "a dangling bond on Si, backed by three Si, 0.9 Å into the Si from interface 2, stretched Si(001) under SiO₂ (at H110)", "HSE06": 1.97, "HISS": 2.37, "r²SCAN": 1.66}, {"member": "a dangling bond on Si, backed by two Si and one O, 0.8 Å into the Si from interface 2, stretched Si(001) under SiO₂ (at H111)", "HSE06": 2.32, "HISS": 2.81, "r²SCAN": 2.1}]}, {"quantity": "the level +1/0, in eV over the valence edge of Si", "methods_and_checks": ["Plane-wave PAW DFT, with waves that fade out about a cutoff of 510 eV and end at 561, the one k-point (¼, ¼, ¼) and 0.01 eV of Gaussian smearing. The meta-GGA r²SCAN and the screened hybrid HSE06 each relaxed all the atoms, at a fixed lattice. Each cell is a periodic stack of 200 to 350 atoms or so, and a charge's images are corrected for in a model of layered dielectrics. Each charge has the lowest form that a search found near that site with the charge kept at the defect. Where a level lies outside the stack's gap, one of its charges is only metastable, and may lie several eV over a form that gives its carrier to the bands. A layer's band edges are calculated apart, in the same functional on a k-mesh, and lined up by the potential at its inner atoms. They are the bulk material's, and lack a thin layer's confinement, though a monolayer's are those of the lone sheet. A crystal's have r²SCAN's shift from spin–orbit coupling, which nothing else has, and a glass's lie in the tails of its bands. Against 10 measured levels of dangling bonds at Si and SiC under SiO₂, HSE06 was 0.58 eV off on average (28% of the gap). That failed our check, as it did no better between like cases than predicting no change. On Si its +1/0 levels were on average 0.31 eV too low (28%), and its 0/−1 levels 0.13 eV too high (12%). Against 46 measured levels of main-group defects in bulk crystals, placed in the middle of such stacks' channels, HSE06 gave a value for 43, and was 0.13 eV off on average (7% of the gap). That missed our marks, but beat predicting no change between like cases. Against 24 measured levels of transition metals placed likewise, HSE06 was 0.18 eV off on average (13% of the gap). That passed our check. Against 9 measured levels in insulators, which are less surely assigned, HSE06 gave a value for 7, and was 0.54 eV off on average (8% of the insulator's calculated gap), mostly too low. That missed our marks, but beat predicting no change between like cases. Against 36 measured valence offsets at insulators, HSE06 was 0.73 eV off on average (36% of their size), mostly too low. That missed our marks, but beat predicting no change between like cases. HSE06's isotropic hyperfine couplings were a median of 22% from 9 measured ones. That missed our marks, but beat predicting no change between like cases. On SiO₂ on stretched Si(001): The disorder of so small a cell leaves a built-in field of about 0.5 V/nm in the film, in HSE06, which shifts its levels with depth."], "members": [{"member": "a dangling bond on Si, backed by three O, 3.6 Å into the amorphous SiO₂ from interface 2, stretched Si(001) under SiO₂ (at H113)", "note": "In r²SCAN the search found a lower electronic state for charge −1, whose energy is given without a relaxation of its own.", "HSE06": -0.01, "HISS": 0.17, "TASK": -0.41, "r²SCAN": -0.34}, {"member": "a dangling bond on Si, backed by three Si (a centre of the Pb family), 0.9 Å into the Si from interface 1, stretched Si(001) under SiO₂ (at H106)", "HSE06": -0.1, "HISS": -0.02, "TASK": -0.44, "r²SCAN": -0.3}, {"member": "a dangling bond on Si, backed by three Si (a model of the Pb1 centre), 1.1 Å into the Si from interface 1, stretched Si(001) under SiO₂ (at H109)", "HSE06": 0.04, "HISS": 0.12, "TASK": -0.3, "r²SCAN": -0.23}, {"member": "a dangling bond on Si, backed by three Si, 0.9 Å into the Si from interface 2, stretched Si(001) under SiO₂ (at H110)", "HSE06": -0.2, "HISS": -0.1, "TASK": -0.5, "r²SCAN": -0.41}, {"member": "a dangling bond on Si, backed by two Si and one O, 0.8 Å into the Si from interface 2, stretched Si(001) under SiO₂ (at H111)", "HSE06": 0.45, "HISS": 0.57, "TASK": 0.21, "r²SCAN": 0.17}], "agreement": {"margin": 0.05, "HISS against HSE06": {"on_each_member's_sign": {"agree": 2, "disagree": 0, "too_close_to_tell": 3}, "on_each_pair's_order": {"agree": 9, "disagree": 0, "too_close_to_tell": 1}, "mean_difference": 0.112, "mean_absolute_difference_as_percent_of_the_mean_size": 70.0, "mean_absolute_difference_in_changes_between_members_as_percent_of_their_mean_size": 16.7}, "TASK against HSE06": {"on_each_member's_sign": {"agree": 3, "disagree": 0, "too_close_to_tell": 2}, "on_each_pair's_order": {"agree": 8, "disagree": 0, "too_close_to_tell": 2}, "mean_difference": -0.324, "mean_absolute_difference_as_percent_of_the_mean_size": 202.5, "mean_absolute_difference_in_changes_between_members_as_percent_of_their_mean_size": 25.0}, "r²SCAN against HSE06": {"on_each_member's_sign": {"agree": 3, "disagree": 0, "too_close_to_tell": 2}, "on_each_pair's_order": {"agree": 8, "disagree": 0, "too_close_to_tell": 2}, "mean_difference": -0.258, "mean_absolute_difference_as_percent_of_the_mean_size": 161.2, "mean_absolute_difference_in_changes_between_members_as_percent_of_their_mean_size": 22.9}}}, {"quantity": "the formation energy of charge +1, in eV, from the site with its H, with atoms exchanged with their elements and the Fermi level at the valence edge of Si", "methods_and_checks": ["Plane-wave PAW DFT, with waves that fade out about a cutoff of 510 eV and end at 561, the one k-point (¼, ¼, ¼) and 0.01 eV of Gaussian smearing. The meta-GGA r²SCAN and the screened hybrid HSE06 each relaxed all the atoms, at a fixed lattice. Each cell is a periodic stack of 200 to 350 atoms or so, and a charge's images are corrected for in a model of layered dielectrics. Each charge has the lowest form that a search found near that site with the charge kept at the defect. Where a level lies outside the stack's gap, one of its charges is only metastable, and may lie several eV over a form that gives its carrier to the bands. A layer's band edges are calculated apart, in the same functional on a k-mesh, and lined up by the potential at its inner atoms. They are the bulk material's, and lack a thin layer's confinement, though a monolayer's are those of the lone sheet. A crystal's have r²SCAN's shift from spin–orbit coupling, which nothing else has, and a glass's lie in the tails of its bands. Against 10 measured levels of dangling bonds at Si and SiC under SiO₂, HSE06 was 0.58 eV off on average (28% of the gap). That failed our check, as it did no better between like cases than predicting no change. On Si its +1/0 levels were on average 0.31 eV too low (28%), and its 0/−1 levels 0.13 eV too high (12%). Against 46 measured levels of main-group defects in bulk crystals, placed in the middle of such stacks' channels, HSE06 gave a value for 43, and was 0.13 eV off on average (7% of the gap). That missed our marks, but beat predicting no change between like cases. Against 24 measured levels of transition metals placed likewise, HSE06 was 0.18 eV off on average (13% of the gap). That passed our check. Against 9 measured levels in insulators, which are less surely assigned, HSE06 gave a value for 7, and was 0.54 eV off on average (8% of the insulator's calculated gap), mostly too low. That missed our marks, but beat predicting no change between like cases. Against 36 measured valence offsets at insulators, HSE06 was 0.73 eV off on average (36% of their size), mostly too low. That missed our marks, but beat predicting no change between like cases. HSE06's isotropic hyperfine couplings were a median of 22% from 9 measured ones. That missed our marks, but beat predicting no change between like cases. On SiO₂ on stretched Si(001): The disorder of so small a cell leaves a built-in field of about 0.5 V/nm in the film, in HSE06, which shifts its levels with depth."], "members": [{"member": "a dangling bond on Si, backed by three O, 3.6 Å into the amorphous SiO₂ from interface 2, stretched Si(001) under SiO₂ (at H113)", "note": "In r²SCAN the search found a lower electronic state for charge −1, whose energy is given without a relaxation of its own.", "HSE06": 1.97, "HISS": 1.86, "r²SCAN": 2.23}, {"member": "a dangling bond on Si, backed by three Si (a centre of the Pb family), 0.9 Å into the Si from interface 1, stretched Si(001) under SiO₂ (at H106)", "HSE06": 1.29, "HISS": 1.27, "r²SCAN": 1.42}, {"member": "a dangling bond on Si, backed by three Si (a model of the Pb1 centre), 1.1 Å into the Si from interface 1, stretched Si(001) under SiO₂ (at H109)", "HSE06": 1.05, "HISS": 1.02}, {"member": "a dangling bond on Si, backed by three Si, 0.9 Å into the Si from interface 2, stretched Si(001) under SiO₂ (at H110)", "HSE06": 1.29, "HISS": 1.27, "r²SCAN": 1.46}, {"member": "a dangling bond on Si, backed by two Si and one O, 0.8 Å into the Si from interface 2, stretched Si(001) under SiO₂ (at H111)", "HSE06": 0.65, "HISS": 0.6, "r²SCAN": 0.89}]}]}